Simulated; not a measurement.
{"formula": "CrCo2Ir", "space_group": "Cmcm", "property": "Bader charges", "method": {"name": "r²SCAN, with Bader's analysis of the density", "program": "our DFT code", "known_error": "In our tests on over 100 crystals, our DFT code's and VASP's mean charges of an element differed by 0.01 e in the median, and by about 0.3 e at most, in perchlorates, where our DFT code's match a calculation with all the electrons."}, "notes": ["A Bader charge is not an oxidation state: in a salt it's usually smaller, and in an alloy it also counts how the atoms share the space.", "Our own script averages the atoms' charges, and gives any maximum of the density on a bond between two like atoms of a non-metal or metalloid to those atoms.", "Electrons between the atoms, as in an electride, count as an atom's unless the density has a maximum there.", "The values leave out spin–orbit coupling.", "The remaining notes are on the crystal's structure and ground state.", "r²SCAN puts the magnetic metals Cr, Fe and Co too low in energy beside many of their compounds, so one that has been made can seem unstable, most of all where that element is among its competing phases.", "r²SCAN can give a metal moments that are too large, or that the real one lacks, and can choose the wrong order."], "structure": {"cell": {"a": 5.167, "b": 9.026, "c": 4.169}, "sites": [["Cr", "4c", 0, 0.1682, 0.25], ["Co", "8g", 0.2483, 0.9219, 0.25], ["Ir", "4c", 0, 0.665, 0.25]], "relaxed_in": "r²SCAN", "starting_structure": "a calculated one from the Open Quantum Materials Database"}, "values": {"mean_charges_e": {"Cr": 0.9, "Co": 0.06, "Ir": -1.03}, "mean_basin_volumes_Å3": {"Cr": 9.5, "Co": 10.8, "Ir": 17.6}}, "ground_state": {"method": "r²SCAN", "program": "our DFT code", "energy_above_hull_meV_per_atom": 79, "magnetic_order": "ferrimagnetic"}, "run_times": {"this_property": ["Our DFT code, r²SCAN single point with Bader charges (8 atoms, 864 k-points, spin-polarised): 45 s on 16 vCPUs (AMD EPYC)."]}}